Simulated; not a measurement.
{"material": "amorphous Zr₇₅Cu₂₅", "family": "amorphous metals", "design": {"base": "Zr", "second": "Cu", "second_percent": 25, "third": null, "third_percent": 0, "fourth": null, "fourth_percent": 0}, "nominal_atomic_percent": {"Cu": 25.0, "Zr": 75.0}, "method": "One cell of this glass, which learned potentials quenched from the melt and DFT then relaxed. One cell's values scatter about the glass's. So fast a quench leaves more disorder than a real glass has, and the composition may really crystallise or unmix. VASP then calculated the cells in r²SCAN at one k-point, without spin. A cell counts as relaxed if no force is over 0.15 eV/Å. For the moduli, our DFT code relaxed the atoms of this cell further, to a tolerance of 0.01 eV/Å, in r²SCAN at one k-point, at VASP's volume and with spin treated as in VASP. No atom moved by more than 0.06 Å. Our DFT code then relaxed the atoms again under each of six strains, at ±1%. A cell gives no moduli if an atom then moves by over 0.15 Å. One k-point is coarse for a metal, so a finer mesh could move the moduli either way. The moduli are Voigt's averages, an upper bound. Neighbours are counted within the mean of their solid-angle shells, and their means are over the atoms. The mean bond length averages each kind of bond's median. The formation energy is from the elements' crystals and molecules, whose runs had their own cutoff and k-meshes, with no correction.", "check_against_measurements": {"summary": "Against measurements on amorphous metals, this method's mean error, and its root-mean-square error in a change, were: density 3% high and 9% (31 cases); Young's modulus 9% low and 17% (58 cases, and 2 with no value). Over amorphous materials of all sorts, they were 1% high and 2% for 50 bond lengths, and 1% high and 13% for 53 coordination numbers. No formation energy or thermal conductivity was compared. Magnetisations were compared almost only for alloys rich in Fe, Co and Ni. The spins start parallel, so a dilute alloy can keep a moment here and really be no ferromagnet, as Co₄₅Y₅₅ did, with 0.12 T. Moduli for which DFT relaxed the atoms under strain, as here, weren't compared with measurements. In those that were, a learned potential proposed how the atoms shift, which relaxes them less fully, and so gives stiffer values. So this record's method is probably further below measured moduli, on average, than that comparison shows.", "properties": {"density": {"bar": "missed, with an error in a change of 9%, against a bar of 5.5% and 80% for predicting no change", "least_change_taken_as_resolved": "10%"}, "Young's modulus": {"bar": "unchecked", "least_change_taken_as_resolved": "22%"}}}, "atoms_in_the_cell": {"Cu": 24, "Zr": 73}, "density_g_per_cm3": 6.884, "youngs_modulus_gpa": 55.62, "mean_coordination": 12.268, "mean_bond_length_angstrom": 3.076, "formation_energy_ev_per_atom": 0.032, "bulk_modulus_gpa": 100.267, "shear_modulus_gpa": 19.758, "failures": [], "structure_from_the_learned_potential": {"cubic_cell_side_angstrom": 12.566, "positions_angstrom": {"Cu": [[11.245, 9.964, 2.199], [2.272, 12.187, 5.946], [6.169, 0.453, 1.82], [3.349, 5.349, 10.434], [8.679, 4.001, 4.502], [0.469, 6.636, 10.182], [4.978, 1.078, 8.714], [7.929, 10.627, 6.543], [10.737, 7.826, 9.374], [3.045, 1.275, 10.262], [10.065, 1.716, 5.454], [5.784, 6.714, 5.533], [7.329, 4.456, 9.649], [2.889, 8.751, 11.545], [3.629, 3.21, 8.661], [9.655, 6.24, 3.463], [5.919, 1.41, 4.06], [9.32, 6.544, 0.814], [0.663, 1.015, 11.044], [2.839, 10.001, 4.616], [6.158, 3.144, 7.841], [8.87, 6.442, 10.619], [10.525, 10.466, 9.856], [10.165, 0.577, 10.763]], "Zr": [[0.268, 7.165, 7.298], [9.276, 3.986, 1.587], [1.423, 4.733, 8.608], [4.007, 4.665, 0.55], [1.778, 6.464, 0.046], [11.997, 0.063, 6.123], [3.402, 10.628, 1.412], [10.718, 9.577, 7.176], [7.817, 6.212, 7.774], [10.825, 5.277, 8.914], [1.276, 9.898, 6.834], [6.574, 11.483, 8.559], [5.692, 6.766, 10.384], [3.828, 12.417, 3.596], [2.956, 7.859, 9.039], [4.044, 5.87, 3.385], [10.498, 8.668, 12.027], [1.419, 0.716, 1.412], [3.971, 1.545, 0.603], [12.045, 3.509, 6.54], [11.822, 11.54, 12.201], [7.669, 1.526, 9.521], [0.985, 3.972, 1.741], [11.414, 0.71, 2.852], [0.739, 9.27, 0.647], [2.923, 4.31, 5.982], [4.292, 1.691, 6.243], [5.217, 8.839, 3.698], [3.402, 11.209, 8.716], [0.422, 9.281, 9.994], [1.661, 3.393, 11.429], [8.814, 8.758, 2.531], [5.179, 3.103, 10.76], [1.275, 1.904, 4.555], [10.308, 6.079, 5.965], [9.855, 11.239, 4.569], [8.279, 8.933, 9.109], [8.041, 8.275, 5.413], [11.918, 8.509, 4.607], [7.346, 0.951, 6.216], [4.827, 11.048, 6.099], [5.629, 8.519, 7.696], [6.302, 3.277, 2.124], [3.603, 2.973, 3.315], [7.044, 6.239, 2.851], [8.572, 1.431, 3.241], [6.356, 10.517, 1.093], [11.325, 2.086, 0.217], [7.062, 5.109, 12.423], [4.812, 5.508, 7.939], [0.79, 5.612, 4.466], [9.241, 11.554, 1.415], [7.578, 8.268, 12.195], [2.116, 8.05, 2.895], [0.771, 11.164, 3.538], [11.831, 6.787, 2.033], [0.096, 11.945, 8.992], [9.591, 12.416, 7.975], [9.43, 3.554, 10.987], [11.529, 2.266, 9.174], [4.756, 7.71, 0.795], [8.275, 11.234, 11.118], [6.148, 4.105, 5.253], [7.888, 1.598, 0.039], [5.296, 9.698, 10.759], [11.229, 3.729, 3.667], [2.383, 11.48, 11.36], [11.497, 5.278, 12.048], [5.479, 12.551, 11.319], [1.731, 1.573, 7.826], [8.979, 3.356, 7.3], [3.128, 7.502, 5.908], [7.056, 11.204, 3.967]]}}, "structure_relaxed_by_dft": {"cubic_cell_side_angstrom": 12.545, "positions_angstrom": {"Cu": [[11.191, 10.126, 2.115], [2.286, 12.186, 5.881], [6.205, 0.467, 1.866], [3.321, 5.187, 10.411], [8.576, 4.093, 4.468], [0.389, 6.633, 10.162], [5.004, 1.027, 8.673], [7.925, 10.696, 6.528], [10.757, 7.794, 9.308], [3.097, 1.249, 10.285], [10.073, 1.636, 5.463], [5.707, 6.777, 5.551], [7.396, 4.373, 9.719], [2.942, 8.741, 11.658], [3.583, 3.155, 8.611], [9.706, 6.291, 3.532], [5.839, 1.461, 4.096], [9.295, 6.579, 0.889], [0.607, 0.902, 10.975], [2.832, 9.996, 4.502], [6.182, 3.144, 7.87], [8.822, 6.385, 10.623], [10.502, 10.356, 9.765], [10.242, 0.496, 10.673]], "Zr": [[0.305, 7.146, 7.28], [9.325, 3.914, 1.6], [1.335, 4.662, 8.607], [3.945, 4.447, 0.601], [1.804, 6.399, 12.474], [12.037, 12.526, 6.018], [3.453, 10.595, 1.353], [10.79, 9.571, 7.09], [7.678, 6.119, 7.763], [10.71, 5.229, 8.886], [1.378, 9.853, 6.815], [6.618, 11.413, 8.608], [5.654, 6.683, 10.443], [3.805, 12.427, 3.538], [2.95, 7.787, 9.135], [4.107, 5.823, 3.278], [10.43, 8.669, 11.969], [1.53, 0.78, 1.308], [4.049, 1.476, 0.57], [12.022, 3.429, 6.512], [11.889, 11.419, 12.256], [7.689, 1.491, 9.486], [0.815, 3.99, 1.67], [11.484, 0.818, 2.879], [0.678, 9.105, 0.688], [2.928, 4.407, 6.0], [4.282, 1.746, 6.248], [5.213, 8.849, 3.654], [3.404, 11.124, 8.695], [0.5, 9.29, 9.977], [1.479, 3.331, 11.36], [8.936, 8.848, 2.509], [5.18, 3.102, 10.678], [1.296, 1.986, 4.573], [10.245, 6.261, 6.062], [9.824, 11.29, 4.427], [8.277, 8.808, 8.996], [7.957, 8.365, 5.473], [11.976, 8.47, 4.57], [7.298, 0.998, 6.238], [4.756, 11.1, 6.092], [5.502, 8.595, 7.719], [6.26, 3.401, 2.31], [3.448, 2.991, 3.31], [7.156, 6.321, 2.977], [8.526, 1.491, 3.314], [6.448, 10.492, 1.187], [11.257, 1.904, 0.232], [7.091, 5.114, 12.469], [4.765, 5.468, 7.986], [0.883, 5.518, 4.479], [9.194, 11.863, 1.298], [7.553, 8.239, 12.185], [2.154, 7.989, 2.833], [0.751, 11.128, 3.437], [11.828, 6.757, 2.064], [12.544, 11.843, 8.924], [9.605, 12.43, 7.9], [9.506, 3.374, 10.969], [11.59, 2.295, 9.104], [4.815, 7.589, 0.795], [8.349, 11.166, 11.092], [6.063, 4.215, 5.309], [7.574, 1.883, 12.516], [5.349, 9.707, 10.816], [11.147, 3.871, 3.734], [2.406, 11.441, 11.33], [11.381, 5.301, 12.022], [5.546, 12.482, 11.329], [1.711, 1.455, 7.866], [8.943, 3.366, 7.197], [3.139, 7.52, 5.881], [6.961, 11.281, 4.02]]}}, "run_times": ["tight r²SCAN relaxation in our DFT code, 6 runs (97 to 103 atoms): 45 to 137 s each on 16 vCPUs (AMD EPYC).", "r²SCAN relaxations in our DFT code at a strain of each sign, 20 runs (97 to 103 atoms): 83 to 291 s each on 16 vCPUs (AMD EPYC, Intel Xeon)."]}